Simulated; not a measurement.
{"material": "amorphous SiO₂/largely crystalline HfO₂ with an oxide layer of 50% Ce and 50% Ti", "family": "dipole layers between amorphous silica and largely crystalline hafnia", "design": {"dopant": "Ti", "codopant": "Ce", "share": 50}, "added_cations_1e14_per_cm2": {"Ce": 3.63, "Ti": 3.63}, "method": "Learned potentials made this structure. NEP89 quenched the two films, and PET-MAD relaxed them, and then, with every mass set to 25 u, melted the middle of the stack at 5000 K, held it at 3200 K for 4.5 ps, cooled it to 1400 K in 9 ps and then to 100 K, and relaxed it. r²SCAN at 500 eV (PAW, Γ point, dipole correction) then relaxed it for up to 12 steps, towards 0.12 eV/Å. Atoms tagged 0 stayed where the potentials put them, and those tagged 2 moved as one body. The undoped stacks' and crystalline oxides' values were calculated beforehand in the DFT code, with the same PAW files. A threshold shift is the vacuum step of a blank, which is the same stack with a layer of HfO₂, less this stack's.", "check_against_measurements": "This method missed its check: for six elements, differences between mean shifts were 0.32 V off, where 0.25 was allowed and predicting no change gives 0.44. That supports a large change's direction, and not its size. The other quantities are unchecked. No measured shift was compared for Ce. Measured with Ti alone, in other stacks: about +0.25 V for 1 nm of its oxide (Maeng et al., Applied Physics Letters 96, 082905, 2010).", "limits": "There is no silicon channel, gate metal or fixed charge, and the layer was put at the interface by hand. The potentials have no explicit long-range electrostatics. PET-MAD's energies favour large dipoles more than r²SCAN's do, so it probably exaggerates differences between layers. The slab's free faces can set its gap. The melt's height is fixed by an assumed volume for each oxide, which the added thickness mostly repeats.", "note": "This is one small glass. Its step scatters from glass to glass by 0.6 to 1.2 V, depending on the layer, so only the mean of many is a prediction. A state's shares are as the DFT code divides it among the atoms, and another division would give other shares.", "zero_of_the_shifts": "The blank only adds HfO₂ to HfO₂, which should shift nothing, yet its vacuum step lies 0.26 ± 0.05 V from that of the stack with no layer, for an unknown cause. So the zero of these shifts is unsure by about that much, and those from the blank were mostly more negative than the measured ones.", "threshold_shift_of_all_cells_V": {"mean": -0.348, "standard_error": 0.055, "cells": 124, "mean_from_the_stack_with_no_layer": -0.085}, "r2SCAN": {"vacuum_step_hafnia_less_silica_eV": -1.489, "slab_gap_eV": 1.039, "highest_filled_state_shares": {"O": 0.95, "Si": 0.0, "Hf": 0.05, "Ce": 0.0, "Ti": 0.0}, "lowest_empty_state_shares": {"O": 0.03, "Si": 0.0, "Hf": 0.0, "Ce": 0.97, "Ti": 0.0}, "threshold_shift_V": 0.119, "largest_force_left_eV_per_angstrom": 0.091, "dopants": {"Ce": {"effective_coordination_number": 4.66, "oxygen_bond_angstrom": 2.22, "share_of_its_oxygens_on_Si": 0.67, "share_of_its_oxygens_on_Hf": 0.22}, "Ti": {"effective_coordination_number": 4.45, "oxygen_bond_angstrom": 1.875, "share_of_its_oxygens_on_Si": 0.41, "share_of_its_oxygens_on_Hf": 0.47}}, "Si_O_Si_bridges": 39, "oxygens_on_one_Si": 18, "O_O_bonds": 0}, "structure_from_the_learned_potentials": {"cell_angstrom": [10.5, 10.5, 29.0], "elements": "O O Si O O O O Si Si O O Si O O O Si O O Si Si Si O O Si O O O Si O O Si Si O O O O O Si Si O O O Si Si O O Si O O Si O O O O O O O O O Si O Si Si O O O O Si Si O O Si Hf O O O Hf Hf O O O Hf O Hf O Hf Hf O O Hf Hf O O O O Hf O O O O Hf Hf O Hf Hf O O O O O O O O O Hf Hf Hf Hf O O O O O Hf O O Hf O O O O Hf O O O Hf Hf O O O Hf O O O O O Ce Ce O O O O O O O Ti O O Ce O O O Ti Ti O Ce O Ti", "tags": "100010111010110001101101111100110011101101010001000101011110010100001000112212121111212222222122211212122112112211121222122111111112122211221221111111111111111111111111", "positions_angstrom": [[10.275, 0.057, 11.042], [0.514, 7.755, 7.939], [7.578, 5.099, 5.978], [5.448, 2.96, 7.332], [1.42, 1.447, 13.13], [6.96, 9.418, 5.761], [9.775, 9.699, 14.869], [1.715, 6.0, 14.598], [2.588, 0.587, 9.383], [1.35, 4.02, 5.393], [2.846, 0.338, 11.003], [0.034, 3.964, 6.378], [1.236, 1.496, 9.391], [6.529, 8.004, 11.122], [3.249, 5.728, 5.624], [6.077, 6.374, 8.232], [7.47, 6.648, 5.404], [10.06, 6.184, 9.85], [10.226, 1.25, 9.941], [3.808, 7.034, 6.388], [4.9, 2.806, 13.657], [6.498, 2.672, 13.999], [5.039, 7.69, 5.559], [8.863, 10.056, 11.715], [1.51, 7.313, 11.468], [7.88, 10.105, 10.412], [3.212, 6.53, 14.289], [3.876, 3.977, 11.131], [6.71, 7.757, 7.665], [0.316, 5.029, 7.569], [6.627, 0.371, 9.743], [5.056, 8.729, 11.136], [4.504, 6.445, 7.762], [2.979, 3.756, 7.465], [0.638, 7.232, 14.28], [5.293, 10.088, 10.297], [1.134, 8.703, 16.312], [4.164, 3.02, 8.289], [10.438, 8.286, 15.355], [4.65, 8.741, 12.727], [4.05, 3.232, 5.141], [2.106, 6.199, 9.144], [5.555, 2.891, 5.726], [2.745, 1.448, 12.202], [9.461, 0.794, 8.572], [3.743, 1.508, 8.697], [9.966, 0.881, 7.042], [6.142, 5.942, 9.778], [0.534, 10.145, 6.73], [2.902, 4.169, 5.874], [2.411, 9.718, 8.469], [4.067, 1.473, 13.203], [6.595, 4.036, 5.214], [9.127, 8.525, 12.221], [0.008, 2.388, 6.766], [7.974, 5.582, 11.64], [5.056, 3.638, 12.23], [3.298, 5.448, 11.325], [3.905, 7.842, 10.386], [0.559, 6.25, 8.58], [9.084, 4.483, 5.812], [6.631, 6.391, 11.259], [1.488, 8.949, 7.383], [4.47, 3.809, 9.653], [8.576, 0.774, 6.232], [6.12, 1.372, 5.55], [6.996, 5.216, 7.513], [7.029, 0.372, 6.487], [2.713, 6.745, 10.544], [2.605, 8.134, 6.498], [6.599, 0.377, 8.111], [6.583, 7.89, 6.04], [1.709, 1.762, 18.268], [2.884, 8.966, 20.227], [6.488, 5.483, 23.851], [1.569, 0.235, 22.045], [4.077, 3.853, 19.541], [2.68, 8.982, 22.327], [7.047, 9.073, 16.475], [9.346, 3.733, 21.846], [5.816, 7.145, 18.044], [1.655, 5.711, 18.366], [5.926, 3.462, 18.84], [9.851, 3.696, 19.773], [4.045, 1.985, 23.815], [1.517, 8.954, 18.266], [0.093, 0.232, 23.432], [4.099, 0.236, 21.851], [9.294, 1.984, 23.806], [2.683, 1.985, 22.336], [7.93, 5.482, 22.323], [9.293, 5.488, 23.802], [6.489, 8.978, 23.852], [0.325, 7.176, 18.126], [1.237, 1.983, 23.859], [5.344, 0.229, 23.436], [4.096, 3.732, 21.852], [0.179, 8.973, 19.868], [8.303, 0.194, 18.085], [6.815, 3.73, 22.044], [4.288, 7.194, 19.633], [5.343, 7.23, 23.429], [9.068, 7.394, 15.672], [5.344, 3.731, 23.437], [7.932, 1.982, 22.329], [8.158, 5.521, 20.204], [2.843, 5.492, 20.152], [1.566, 3.733, 22.046], [1.075, 3.736, 18.441], [5.377, 8.879, 19.909], [9.343, 7.232, 21.84], [6.816, 0.231, 22.042], [0.2, 5.529, 19.951], [1.116, 4.858, 13.587], [6.92, 5.348, 18.632], [0.091, 3.733, 23.435], [7.202, 1.987, 18.411], [2.68, 5.484, 22.329], [1.235, 5.485, 23.853], [9.347, 0.236, 21.844], [5.38, 5.506, 19.969], [4.094, 7.23, 21.845], [6.488, 1.979, 23.855], [4.124, 0.066, 19.759], [8.242, 1.9, 20.196], [0.324, 1.884, 19.913], [9.626, 0.219, 19.688], [3.639, 2.566, 17.763], [1.698, 2.503, 16.172], [1.714, 5.291, 16.096], [6.125, 7.216, 14.912], [0.091, 7.232, 23.427], [8.157, 9.008, 20.152], [1.562, 7.233, 22.035], [4.046, 8.98, 23.802], [7.93, 8.981, 22.321], [6.877, 9.05, 18.562], [3.116, 1.977, 20.122], [6.814, 7.232, 22.034], [1.238, 8.979, 23.852], [9.544, 7.216, 19.703], [9.295, 8.983, 23.797], [4.044, 5.485, 23.807], [2.921, 0.023, 18.175], [3.6, 4.94, 17.81], [0.401, 0.253, 18.021], [0.443, 2.884, 14.357], [10.064, 6.661, 11.924], [4.155, 3.558, 14.889], [2.721, 2.902, 11.445], [2.89, 7.406, 18.214], [8.757, 3.89, 13.855], [8.153, 7.201, 18.194], [6.956, 2.07, 16.395], [9.246, 2.25, 15.611], [7.379, 7.167, 16.235], [8.303, 0.635, 12.838], [5.571, 6.113, 12.474], [8.107, 0.271, 15.425], [5.834, 0.506, 18.767], [6.656, 1.878, 10.398], [9.501, 2.514, 10.698], [7.744, 3.515, 15.373], [3.148, 3.704, 16.438], [7.269, 5.112, 16.376], [7.753, 2.938, 11.858], [8.492, 3.715, 18.303], [4.811, 7.178, 13.693]]}, "structure_after_r2SCAN": {"cell_angstrom": [10.5, 10.5, 29.0], "elements": "O O Si O O O O Si Si O O Si O O O Si O O Si Si Si O O Si O O O Si O O Si Si O O O O O Si Si O O O Si Si O O Si O O Si O O O O O O O O O Si O Si Si O O O O Si Si O O Si Hf O O O Hf Hf O O O Hf O Hf O Hf Hf O O Hf Hf O O O O Hf O O O O Hf Hf O Hf Hf O O O O O O O O O Hf Hf Hf Hf O O O O O Hf O O Hf O O O O Hf O O O Hf Hf O O O Hf O O O O O Ce Ce O O O O O O O Ti O O Ce O O O Ti Ti O Ce O Ti", "tags": "100010111010110001101101111100110011101101010001000101011110010100001000112212121111212222222122211212122112112211121222122111111112122211221221111111111111111111111111", "positions_angstrom": [[10.294, 0.039, 11.019], [0.514, 7.755, 7.939], [7.578, 5.099, 5.978], [5.448, 2.96, 7.332], [1.561, 1.256, 13.095], [6.96, 9.418, 5.761], [9.911, 9.603, 14.663], [1.702, 5.805, 14.392], [2.593, 0.578, 9.353], [1.35, 4.02, 5.393], [2.882, 0.25, 10.938], [0.034, 3.964, 6.378], [1.252, 1.499, 9.384], [6.548, 7.988, 11.116], [3.249, 5.728, 5.624], [6.077, 6.374, 8.232], [7.47, 6.648, 5.404], [10.024, 6.152, 9.812], [10.25, 1.239, 9.927], [3.808, 7.034, 6.388], [4.977, 2.728, 13.498], [6.573, 2.642, 13.812], [5.039, 7.69, 5.559], [8.89, 9.999, 11.668], [1.495, 7.335, 11.392], [7.902, 10.066, 10.375], [3.196, 6.352, 14.175], [3.849, 3.959, 11.098], [6.71, 7.757, 7.665], [0.316, 5.029, 7.569], [6.643, 0.337, 9.73], [5.061, 8.696, 11.114], [4.504, 6.445, 7.762], [2.979, 3.756, 7.465], [0.663, 7.063, 14.068], [5.315, 10.057, 10.281], [1.247, 8.507, 16.048], [4.164, 3.02, 8.289], [10.509, 8.158, 15.127], [4.638, 8.724, 12.695], [4.05, 3.232, 5.141], [2.104, 6.183, 9.118], [5.555, 2.891, 5.726], [2.85, 1.339, 12.137], [9.461, 0.794, 8.572], [3.743, 1.508, 8.697], [9.966, 0.881, 7.042], [6.158, 5.922, 9.762], [0.534, 10.145, 6.73], [2.902, 4.169, 5.874], [2.411, 9.718, 8.469], [4.227, 1.355, 13.047], [6.595, 4.036, 5.214], [9.132, 8.469, 12.16], [0.008, 2.388, 6.766], [7.943, 5.548, 11.646], [5.085, 3.623, 12.125], [3.216, 5.404, 11.31], [3.935, 7.788, 10.351], [0.559, 6.25, 8.58], [9.084, 4.483, 5.812], [6.618, 6.379, 11.237], [1.488, 8.949, 7.383], [4.461, 3.835, 9.629], [8.576, 0.774, 6.232], [6.12, 1.372, 5.55], [6.996, 5.216, 7.513], [7.029, 0.372, 6.487], [2.711, 6.73, 10.516], [2.605, 8.134, 6.498], [6.599, 0.377, 8.111], [6.583, 7.89, 6.04], [1.712, 1.529, 17.989], [2.885, 8.74, 19.904], [6.492, 5.242, 23.538], [1.573, -0.006, 21.732], [4.089, 3.623, 19.268], [2.684, 8.741, 22.014], [7.082, 8.9, 16.206], [9.349, 3.492, 21.533], [5.84, 6.94, 17.774], [1.645, 5.496, 18.076], [5.925, 3.244, 18.519], [9.853, 3.478, 19.464], [4.049, 1.744, 23.502], [1.558, 8.734, 18.022], [0.097, -0.009, 23.119], [4.103, -0.005, 21.538], [9.298, 1.744, 23.493], [2.686, 1.744, 22.022], [7.934, 5.241, 22.01], [9.296, 5.247, 23.489], [6.493, 8.737, 23.538], [0.329, 6.976, 17.822], [1.24, 1.742, 23.546], [5.348, -0.012, 23.123], [4.1, 3.491, 21.538], [0.187, 8.744, 19.598], [8.314, -0.006, 17.779], [6.819, 3.489, 21.731], [4.3, 6.96, 19.339], [5.347, 6.989, 23.116], [9.11, 7.3, 15.391], [5.347, 3.49, 23.124], [7.935, 1.741, 22.016], [8.181, 5.271, 19.879], [2.856, 5.257, 19.849], [1.57, 3.492, 21.732], [1.093, 3.511, 18.157], [5.372, 8.662, 19.621], [9.347, 6.991, 21.527], [6.82, -0.01, 21.728], [0.207, 5.311, 19.647], [1.111, 4.706, 13.338], [6.921, 5.127, 18.344], [0.095, 3.492, 23.121], [7.202, 1.767, 18.139], [2.684, 5.244, 22.016], [1.239, 5.244, 23.54], [9.351, -0.004, 21.531], [5.393, 5.274, 19.675], [4.098, 6.989, 21.532], [6.492, 1.738, 23.542], [4.129, -0.154, 19.458], [8.242, 1.678, 19.889], [0.32, 1.663, 19.616], [9.64, -0.01, 19.393], [3.654, 2.333, 17.503], [1.696, 2.279, 15.924], [1.633, 5.049, 15.852], [6.09, 7.041, 14.784], [0.095, 6.991, 23.113], [8.164, 8.777, 19.838], [1.566, 6.992, 21.721], [4.05, 8.74, 23.488], [7.934, 8.74, 22.008], [6.866, 8.855, 18.292], [3.112, 1.739, 19.827], [6.818, 6.991, 21.721], [1.241, 8.738, 23.538], [9.556, 6.997, 19.402], [9.299, 8.742, 23.484], [4.048, 5.244, 23.494], [2.941, -0.192, 17.87], [3.615, 4.729, 17.528], [0.415, 0.011, 17.744], [0.463, 2.71, 14.157], [10.079, 6.584, 11.876], [4.188, 3.446, 14.701], [2.755, 2.824, 11.441], [2.902, 7.159, 17.923], [8.841, 3.748, 13.675], [8.175, 6.974, 17.878], [6.981, 1.835, 16.109], [9.315, 2.083, 15.432], [7.438, 6.993, 16.005], [8.336, 0.552, 12.816], [5.498, 6.082, 12.375], [8.165, 0.078, 15.201], [5.841, 0.284, 18.472], [6.686, 1.845, 10.381], [9.559, 2.508, 10.706], [7.818, 3.333, 15.217], [3.156, 3.492, 16.224], [7.313, 4.922, 16.105], [7.763, 3.014, 11.754], [8.505, 3.474, 17.961], [4.751, 7.121, 13.618]]}, "run_times": ["melt and quench of 2 cells with the learned potential PET-MAD, 64 runs (168 atoms): 2,435 to 5,540 s each on 4 vCPUs (AMD EPYC, Intel Xeon).", "r²SCAN relaxation, 128 runs (168 atoms): 388 to 6,854 s each on 16 vCPUs (AMD EPYC, Intel Xeon).", "HSE06 single point, 3 runs (168 atoms): 588 to 840 s each on 16 vCPUs (AMD EPYC)."]}